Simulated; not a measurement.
{"formula": "BaCdOTe", "space_group": "P6_3mc", "property": "band gap", "method": {"name": "HSE06, without phonons or spin–orbit coupling, but for the values that name the coupling", "program": "dft", "known_error": "In our tests on 150 semiconductors to which it gave 1 to 4 eV, HSE06 missed the measured gap by 0.3 eV on average, and was up to about 1 eV too narrow in ionic ones."}, "notes": ["The change that spin–orbit coupling makes to the gap is from HSE06 made self-consistent with it.", "In our tests on 16 gaps under 4 eV, HSE06 with the coupling was 0.2 eV narrower than measured on average, and it can be 1 eV narrower in an ionic crystal."], "structure": {"cell": {"a": 4.436, "c": 13.067}, "sites": [["Ba", "2b", "1/3", "2/3", 0], ["Cd", "2a", 0, 0, 0.2062], ["O", "2a", 0, 0, 0.0438], ["Te", "2b", "1/3", "2/3", 0.2957]], "relaxed_in": "r²SCAN+rVV10", "starting_structure": "a calculated one from the Alexandria database"}, "values": {"band_gap_eV": 2.58, "gap_type": "direct", "valence_top_at": "Γ", "conduction_bottom_at": "Γ", "least_direct_gap_eV": 2.58, "band_gap_with_spin_orbit_eV": 2.3, "least_direct_gap_with_spin_orbit_eV": 2.3}, "ground_state": {"method": "r²SCAN+rVV10", "program": "dft", "energy_above_hull_meV_per_atom": 0, "band_gap_eV": 2.11, "band_gap_with_spin_orbit_eV": 1.87, "magnetic_order": "none"}, "run_times": {"this_property": ["HSE06 single point, 2 runs (8 atoms): 6 s (32 k-points) and 25 s (50 k-points) on 16 vCPUs.", "HSE06+SOC single point (8 atoms, 32 k-points): 59 s on 16 vCPUs (AMD EPYC).", "Together these used 24 vCPU-minutes."]}}